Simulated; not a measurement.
{"formula": "C12H11CdCl2N5O3", "space_group": "P-1", "property": "electric field gradients and quadrupole couplings", "method": {"name": "r²SCAN+rVV10", "program": "dft", "known_error": "In our tests on 74 crystals, 83 quadrupole couplings of various elements lay typically 10% from the measured ones, and within 25% four times in five, though small ones can be far off."}, "notes": ["The gradients are for atoms at rest. Vzz is the tensor's principal value of largest size. A coupling is the size of eQVzz/h, for the isotope's tabulated quadrupole moment Q (Stone, IAEA, INDC(NDS)-0833, 2021). A site's number counts its element's sites in the structure's order.", "Our tests had no ²H, and no ¹⁴N in a molecule. Where water or a CH₃, NH₃ or NH₄ group turns, a measured coupling is an average, and can be far smaller.", "The remaining notes are on the crystal's structure and ground state.", "The gap in r²SCAN+rVV10 is typically 20 to 30% too narrow, by our tests."], "caution": "Some of these results are doubtful; see the notes after them.", "values": {"sites": {"Cd": {"Vzz_1e21_V_per_m2": 7.6, "asymmetry": 0.3}, "C1": {"Vzz_1e21_V_per_m2": 3.27, "asymmetry": 0.04}, "C2": {"Vzz_1e21_V_per_m2": 3.4, "asymmetry": 0.78}, "C3": {"Vzz_1e21_V_per_m2": 4.3, "asymmetry": 0.15}, "C4": {"Vzz_1e21_V_per_m2": 3.04, "asymmetry": 0.17}, "C5": {"Vzz_1e21_V_per_m2": -2.42, "asymmetry": 0.26}, "C6": {"Vzz_1e21_V_per_m2": 2.52, "asymmetry": 0.44}, "C7": {"Vzz_1e21_V_per_m2": 2.41, "asymmetry": 0.84}, "C8": {"Vzz_1e21_V_per_m2": 2.25, "asymmetry": 0.33}, "C9": {"Vzz_1e21_V_per_m2": 4.13, "asymmetry": 0.03}, "C10": {"Vzz_1e21_V_per_m2": 2.47, "asymmetry": 0.73}, "C11": {"Vzz_1e21_V_per_m2": 2.0, "asymmetry": 0.6}, "C12": {"Vzz_1e21_V_per_m2": 2.64, "asymmetry": 0.89}, "O1": {"Vzz_1e21_V_per_m2": -22.0, "asymmetry": 0.73, "isotope": "17O", "quadrupole_coupling_size_MHz": 13.6, "highest_NQR_line_MHz": 3.77}, "O2": {"Vzz_1e21_V_per_m2": -21.8, "asymmetry": 0.77, "isotope": "17O", "quadrupole_coupling_size_MHz": 13.5, "highest_NQR_line_MHz": 3.71}, "O3": {"Vzz_1e21_V_per_m2": -15.8, "asymmetry": 0.11, "isotope": "17O", "quadrupole_coupling_size_MHz": 9.79, "highest_NQR_line_MHz": 2.93}, "N1": {"Vzz_1e21_V_per_m2": -2.07, "asymmetry": 0.22, "isotope": "14N", "quadrupole_coupling_size_MHz": 1.02, "highest_NQR_line_MHz": 0.823}, "N2": {"Vzz_1e21_V_per_m2": -7.11, "asymmetry": 0.07, "isotope": "14N", "quadrupole_coupling_size_MHz": 3.51, "highest_NQR_line_MHz": 2.69}, "N3": {"Vzz_1e21_V_per_m2": -4.39, "asymmetry": 0.18, "isotope": "14N", "quadrupole_coupling_size_MHz": 2.17, "highest_NQR_line_MHz": 1.72}, "N4": {"Vzz_1e21_V_per_m2": -9.62, "asymmetry": 0.43, "isotope": "14N", "quadrupole_coupling_size_MHz": 4.76, "highest_NQR_line_MHz": 4.08}, "N5": {"Vzz_1e21_V_per_m2": -8.67, "asymmetry": 0.78, "isotope": "14N", "quadrupole_coupling_size_MHz": 4.29, "highest_NQR_line_MHz": 4.05}, "H1": {"Vzz_1e21_V_per_m2": 2.85, "asymmetry": 0.04, "isotope": "2H", "quadrupole_coupling_size_MHz": 0.197, "highest_NQR_line_MHz": 0.15}, "H2": {"Vzz_1e21_V_per_m2": 2.75, "asymmetry": 0.07, "isotope": "2H", "quadrupole_coupling_size_MHz": 0.19, "highest_NQR_line_MHz": 0.146}, "H3": {"Vzz_1e21_V_per_m2": 2.75, "asymmetry": 0.02, "isotope": "2H", "quadrupole_coupling_size_MHz": 0.19, "highest_NQR_line_MHz": 0.144}, "H4": {"Vzz_1e21_V_per_m2": 2.81, "asymmetry": 0.08, "isotope": "2H", "quadrupole_coupling_size_MHz": 0.194, "highest_NQR_line_MHz": 0.149}, "H5": {"Vzz_1e21_V_per_m2": 2.77, "asymmetry": 0.06, "isotope": "2H", "quadrupole_coupling_size_MHz": 0.191, "highest_NQR_line_MHz": 0.146}, "H6": {"Vzz_1e21_V_per_m2": 2.75, "asymmetry": 0.08, "isotope": "2H", "quadrupole_coupling_size_MHz": 0.19, "highest_NQR_line_MHz": 0.146}, "H7": {"Vzz_1e21_V_per_m2": 2.79, "asymmetry": 0.1, "isotope": "2H", "quadrupole_coupling_size_MHz": 0.192, "highest_NQR_line_MHz": 0.149}, "H8": {"Vzz_1e21_V_per_m2": 2.9, "asymmetry": 0.08, "isotope": "2H", "quadrupole_coupling_size_MHz": 0.2, "highest_NQR_line_MHz": 0.154}, "H9": {"Vzz_1e21_V_per_m2": 2.74, "asymmetry": 0.05, "isotope": "2H", "quadrupole_coupling_size_MHz": 0.189, "highest_NQR_line_MHz": 0.145}, "H10": {"Vzz_1e21_V_per_m2": 2.74, "asymmetry": 0.08, "isotope": "2H", "quadrupole_coupling_size_MHz": 0.189, "highest_NQR_line_MHz": 0.146}, "H11": {"Vzz_1e21_V_per_m2": 3.22, "asymmetry": 0.24, "isotope": "2H", "quadrupole_coupling_size_MHz": 0.223, "highest_NQR_line_MHz": 0.18}, "Cl1": {"Vzz_1e21_V_per_m2": -6.79, "asymmetry": 0.89, "Vzz_axis": "at 28° to the line to its nearest atom, an H", "isotope": "35Cl", "quadrupole_coupling_size_MHz": 13.4, "highest_NQR_line_MHz": 7.54}, "Cl2": {"Vzz_1e21_V_per_m2": 4.19, "asymmetry": 0.98, "isotope": "35Cl", "quadrupole_coupling_size_MHz": 8.27, "highest_NQR_line_MHz": 4.75}}}, "structure": {"cell": {"a": 7.153, "b": 9.149, "c": 11.325, "alpha": 82.58, "beta": 90.02, "gamma": 88.43}, "sites": [["Cd", "2i", 0.2498, 0.4171, 0.4957], ["C", "2i", 0.0755, -0.0003, 0.7284], ["C", "2i", 0.1076, 0.144, 0.6801], ["C", "2i", 0.1283, 0.8873, 0.6631], ["C", "2i", 0.2132, 0.9217, 0.5531], ["C", "2i", 0.2231, 0.5755, 0.076], ["C", "2i", 0.2272, 0.4652, 0.0018], ["C", "2i", 0.2421, 0.0693, 0.511], ["C", "2i", 0.3167, 0.5173, 0.8956], ["C", "2i", 0.3318, 0.8314, 0.0662], ["C", "2i", 0.3369, 0.1101, 0.3976], ["C", "2i", 0.367, 0.6598, 0.9068], ["C", "2i", 0.4713, 0.7624, 0.8233], ["O", "2i", 0.0862, 0.2894, 0.1288], ["O", "2i", 0.1642, 0.2381, 0.9527], ["O", "2i", 0.5039, 0.8901, 0.8353], ["N", "2i", 0.1548, 0.3224, 0.0296], ["N", "2i", 0.1873, 0.1776, 0.5743], ["N", "2i", 0.3072, 0.6928, 0.0175], ["N", "2i", 0.3727, 0.2472, 0.3692], ["N", "2i", 0.4676, 0.3042, 0.2734], ["H", "2i", 0.0103, 0.9755, 0.8147], ["H", "2i", 0.0692, 0.2366, 0.7268], ["H", "2i", 0.1026, 0.7737, 0.6969], ["H", "2i", 0.1651, 0.5759, 0.164], ["H", "2i", 0.2569, 0.836, 0.5002], ["H", "2i", 0.2589, 0.9215, 0.0109], ["H", "2i", 0.2756, 0.8182, 0.156], ["H", "2i", 0.3383, 0.4559, 0.8215], ["H", "2i", 0.3775, 0.0249, 0.3436], ["H", "2i", 0.4796, 0.8558, 0.0693], ["H", "2i", 0.4841, 0.4142, 0.2739], ["Cl", "2i", 0.0463, 0.5256, 0.648], ["Cl", "2i", 0.433, 0.6217, 0.3687]], "relaxed_in": "r²SCAN+rVV10", "starting_structure": "a measured one from the Crystallography Open Database"}, "ground_state": {"method": "r²SCAN+rVV10", "program": "dft", "energy_above_hull_meV_per_atom": 327, "magnetic_order": "none"}, "notes_on_the_results": {"notes": ["By Löwdin's projections, Cl1's p orbital along the axis of Vzz holds 1.95 electrons, and the two across it 1.87 each on average; Cl2's p orbital along the axis of Vzz holds 1.86 electrons, and the two across it 1.92 each on average. These counts move charge from anions to cations, so they compare only between sites with like neighbours, and to about 0.03 electron. In our tests an imbalance of under 0.2 electron followed the gradient poorly.", "Where the asymmetry is near 1, Vzz's sign and axis say little.", "The remaining notes are on the crystal's structure and ground state.", "Its volume ends 6% smaller than in the measured structure from which it began. The calculation leaves out thermal and zero-point expansion."]}, "run_times": {"this_property": ["r²SCAN+rVV10 single point with electric field gradients (68 atoms, 60 k-points): 38 s on 16 vCPUs (AMD EPYC).", "r²SCAN+rVV10 single point (68 atoms, 60 k-points): 65 s on 16 vCPUs (AMD EPYC).", "Together these used 27 vCPU-minutes."]}}